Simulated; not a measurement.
{"formula": "SrCa3O4", "space_group": "Pm-3m", "property": "point defect", "of": {"defect": "Sr on Ca's site"}, "method": {"name": "HSE06 supercell at one k-point, with the atoms held where r²SCAN left them after a search in PBEsol, and corrected for its size", "program": "VASP 6.6.1, with our DFT code for the band gap and the permittivities, and pydefect 0.10.1 for the correction"}, "notes": ["An electron that might trap itself beside it wasn't sought. Only the nearest neighbours are listed, so longer bonds may be left out.", "The remaining notes are on the crystal's structure and ground state.", "The gap in r²SCAN is typically 20 to 30% too narrow, by our tests."], "caution": "Some of these results are doubtful; see the notes after them.", "values": {"host_band_gap_eV": 5.03, "stable_charges": [0], "further_charges_may_be_stable": true, "transition_levels": []}, "structure": {"cell": {"a": 4.901}, "sites": [["Sr", "1a", 0, 0, 0], ["Ca", "3c", 0, 0.5, 0.5], ["O", "1b", 0.5, 0.5, 0.5], ["O", "3d", 0.5, 0, 0]], "relaxed_in": "r²SCAN", "starting_structure": "a calculated one from the Materials Project"}, "ground_state": {"method": "r²SCAN", "program": "our DFT code", "energy_above_hull_meV_per_atom": 45, "magnetic_order": "none"}, "notes_on_the_results": {"notes": ["Charges from +2 to −2 were calculated, in a supercell of 64 atoms whose images lie 9.8 Å apart. There, at one mean-value k-point, away from Γ, VASP relaxed 16 defect structures with PBEsol, and then, with r²SCAN, the best at each charge that the defect held. A relaxation stops, often at its first step in the second functional, once it is predicted to gain under 4 meV more in the first or 8 meV in the second, and that gain is counted. One that runs out of steps may have up to 50 meV left. The size correction (after Kumagai and Oba) uses a static permittivity of 18.2.", "VASP then ran HSE06 on two of the defect's structures and on the perfect cell, with the atoms held. Those are the states that were stable in r²SCAN or might become so, and the hybrid hasn't tested any other charge. The valence-band top is the perfect cell's highest level, moved by r²SCAN's step from its k-point to the true top, and the gap of 5.0 eV is HSE06's by our DFT code.", "The study in r²SCAN has these doubts. A hole traps itself beside it by 0.10 eV, and in the perfect crystal by 0.41 eV, so the defect hardly binds it, and the energy and levels at a charge of +1 aren't counted. The hybrid ran only on its structures, so a level beside a charge of +1 isn't settled here either.", "The defect is neutral at every Fermi level, with no level found in the gap. No positive state was found to be stable in the gap (though the crossing (+1/0) lies only 0.32 eV inside the valence band). No negative state was found to be stable in the gap.", "Counting from the valence-band top, the study from r²SCAN's energies, in the same gap, has (+1/0) at 0.10 eV. That study's energy at a charge of +1 isn't plain r²SCAN's, whose self-interaction tends to spread a carrier. The trapped hole's energy is taken from its orbital, as calculated in the same structure without that carrier. Not all of that study's levels are settled.", "At a charge of 0, it has 6 O at 2.53 Å, where Ca had 6 O at 2.45 Å.", "HSE06 often makes so wide a gap too narrow, by a few tenths of an eV or, in the widest, by over 2 eV, so levels may lie further from one edge or both than is given, and one just inside the true gap may be missed."], "on_the_method": {"known_error": "This sort of defect wasn't checked systematically, but donors' levels deeper than 0.1 eV were 0.3 eV from measured ones on average, and anion vacancies' 0.5 eV."}}, "run_times": {"this_property": ["Our DFT code, r²SCAN single point (8 atoms, 5×5×5 k-mesh): 4 s on 4 vCPUs (Intel Xeon 6975P-C).", "Our DFT code, HSE06 single point (8 atoms, 54 k-points): 6 s on 16 vCPUs (Intel Xeon).", "Our DFT code, r²SCAN single point with band energies (8 atoms, 256 k-points, bands at 4 k-points): 6 s on 4 vCPUs (Intel Xeon 6975P-C).", "Our DFT code, r²SCAN DFPT Γ-point phonons, permittivity and Born charges with their ground state (8 atoms, 5×5×5 k-mesh, further k-points of its own for the field's response): 37 s on 4 vCPUs (Intel Xeon Platinum 8375C).", "pydefect, finite-size charge corrections, 16 runs: 2 to 4 s each on 4 vCPUs (AMD EPYC), summing to 46 s.", "Its runs, timed or not, include those on the perfect crystal, and the semilocal search for the defect's structures."]}}